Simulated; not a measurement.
{"formula": "PuRh2Au", "space_group": "P4/mmm", "property": "electric field gradients and quadrupole couplings", "method": {"name": "r²SCAN", "program": "dft", "known_error": "These runs use the DFT code's usual PAW data, as the ground state did."}, "notes": ["The gradients are for atoms at rest. Vzz is the tensor's principal value of largest size. A coupling is the size of eQVzz/h, for the isotope's tabulated quadrupole moment Q (Stone, IAEA, INDC(NDS)-0833, 2021).", "Spin–orbit coupling is left out, which can move the gradients at and beside Pu and Au. In our tests it moved some heavy elements' by next to nothing, and Bi's in Bi₂Se₃ by over half.", "The gradients are those of the magnetic state, whose order, uneven filling of the orbitals or slight distortion can give a site a gradient or an asymmetry that the structure's symmetry forbids. Where it makes a site's atoms differ, the largest is given. An NQR line leaves out the hyperfine field of that order, which would split it.", "The remaining notes are on the crystal's structure and ground state.", "A partly filled 5f shell has several states in r²SCAN, and a calculation can end in one that is up to 0.1 eV per atom above the lowest, with another gap and another ranking of the magnetic orders. In our tests, r²SCAN's volumes for metals with moments on plutonium ran from 6% too small to 10% too large.", "The ground state's moments on plutonium are the spins alone, without the orbital moments that spin–orbit coupling brings. The real moments on plutonium, and their order, may be quite different, and in many such metals they vanish.", "DFT can miss strong correlation in the 5f bands of plutonium, so the real states at the Fermi level may be quite different.", "r²SCAN can give a metal moments that are too large, or that the real one lacks, and can choose the wrong order."], "caution": "Some of these results are doubtful; see the notes after them.", "values": {"sites": {"Pu": {"Vzz_1e21_V_per_m2": null}, "Rh": {"Vzz_1e21_V_per_m2": -8.14, "asymmetry": 0.48}, "Au": {"Vzz_1e21_V_per_m2": -17.0, "asymmetry": 0.0, "Vzz_axis": "along c", "isotope": "197Au", "quadrupole_coupling_size_MHz": 225, "highest_NQR_line_MHz": 112}}}, "structure": {"cell": {"a": 4.232, "c": 3.867}, "sites": [["Pu", "1a", 0, 0, 0], ["Rh", "2e", 0, 0.5, 0.5], ["Au", "1c", 0.5, 0.5, 0]], "relaxed_in": "r²SCAN", "starting_structure": "a calculated one from the Alexandria database"}, "ground_state": {"method": "r²SCAN", "program": "dft", "energy_above_hull_meV_per_atom": 0, "magnetic_order": "ferromagnetic"}, "notes_on_the_results": {"notes": ["In 10²¹ V/m², Vzz comes out as +17.6 (asymmetry 0.00) at Pu. That isn't given as a value, since the f shell may be partly filled, and this calculation can't be relied on for which of its orbitals are filled.", "By Löwdin's projections in the DFT code, Au's d orbitals hold 9.52 electrons, and dxy + dx²−y² − (dxz + dyz)/2 − dz² is −0.05, with z along the axis of Vzz. These counts move charge from anions to cations, so they compare only between sites with like neighbours, and to about 0.03 electron. A positive imbalance makes Vzz more positive, but uneven p orbitals, which aren't counted, often outweigh it.", "The gradient at Au is less sure than the known error says. Those of linear gold(I) were 11 to 38% too small, and those of square-planar gold(III) up to 1.9 mm/s off, most of all where the measured one is near zero.", "At Rh, a coarser mesh of k-points may change the gradient by up to a quarter, or by 0.04 × 10²¹ V/m² where it is small."]}, "run_times": {"this_property": ["r²SCAN single point with electric field gradients, 3 runs (4 atoms, 14,196 k-points, spin-polarised): 58 s to 2.3 min each on 16 vCPUs (Intel Xeon), summing to 4.7 min.", "r²SCAN search for the lowest filling of the orbitals with electric field gradients (4 atoms, 14,196 k-points, spin-polarised): 2.4 min on 16 vCPUs (Intel Xeon).", "r²SCAN single point with electric field gradients on a coarser k-mesh as a check, 3 runs (4 atoms, 5,488 k-points, spin-polarised): 99 s to 3.0 min each on 4 vCPUs (Intel Xeon), summing to 6.5 min.", "r²SCAN search for the lowest filling of the orbitals with electric field gradients on a coarser k-mesh as a check (4 atoms, 5,488 k-points, spin-polarised): 3.4 min on 4 vCPUs (Intel Xeon).", "r²SCAN single point (4 atoms, 2,904 k-points, spin-polarised): 3.2 min on 4 vCPUs (Intel Xeon).", "Together these used 2.8 vCPU-hours."]}}